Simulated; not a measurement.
{"material": "amorphous SiO₂/largely crystalline HfO₂ with an oxide layer of 75% Eu and 25% Pr", "family": "dipole layers between amorphous silica and largely crystalline hafnia", "design": {"dopant": "Eu", "codopant": "Pr", "share": 25}, "added_cations_1e14_per_cm2": {"Eu": 5.44, "Pr": 1.81}, "method": "Learned potentials made this structure. NEP89 quenched the two films, and PET-MAD relaxed them, and then, with every mass set to 25 u, melted the middle of the stack at 5000 K, held it at 3200 K for 4.5 ps, cooled it to 1400 K in 9 ps and then to 100 K, and relaxed it. r²SCAN in VASP at 420 eV (PAW, Γ point, dipole correction) then relaxed it for up to 12 steps, towards 0.12 eV/Å. Atoms tagged 0 stayed where the potentials put them, and those tagged 2 moved as one body. A threshold shift is the vacuum step of a blank, which is the same stack with a layer of HfO₂, less this stack's. The learned potential is poor for open 4f shells, so it melted Y in place of Eu, and only the DFT relaxation tells the two apart. There Eu is trivalent, with its 4f electrons held in the core, so their levels are left out of the gap. The learned potential is poor for open 4f shells, so it melted La in place of Pr, and only the DFT relaxation tells the two apart. There Pr is trivalent, with its 4f electrons held in the core, so their levels are left out of the gap. Our DFT code has no PAW file of Eu, Gd or Yb with 4f in the core, so VASP calculated these cells. The undoped ones are our DFT code's.", "check_against_measurements": "This method missed its check: for six elements, differences between mean shifts were 0.32 V off, where 0.25 was allowed and predicting no change gives 0.44. That supports a large change's direction, and not its size. The other quantities are unchecked. No measured shift was compared for Eu. No measured shift was compared for Pr.", "limits": "There is no silicon channel, gate metal or fixed charge, and the layer was put at the interface by hand. The potentials have no explicit long-range electrostatics. PET-MAD's energies favour large dipoles more than r²SCAN's do, so it probably exaggerates differences between layers. The slab's free faces can set its gap. The melt's height is fixed by an assumed volume for each oxide, which the added thickness mostly repeats.", "note": "This is one small glass. Its step scatters from glass to glass by 0.6 to 1.2 V, depending on the layer, so only the mean of many is a prediction. A state's shares are of its weight inside VASP's PAW spheres, and another division would give other shares.", "caution": "Some of these results are doubtful; see the notes after them.", "zero_of_the_shifts": "The blank only adds HfO₂ to HfO₂, which should shift nothing, yet its vacuum step lies 0.26 ± 0.05 V from that of the stack with no layer, for an unknown cause. So the zero of these shifts is unsure by about that much, and those from the blank were mostly more negative than the measured ones.", "threshold_shift_of_all_cells_V": {"mean": -0.383, "standard_error": 0.066, "cells": 128, "mean_from_the_stack_with_no_layer": -0.118}, "r2SCAN": {"vacuum_step_hafnia_less_silica_eV": -1.813, "slab_gap_eV": 4.132, "highest_filled_state_shares": {"O": 0.88, "Si": 0.0, "Hf": 0.07, "Eu": 0.05, "Pr": 0.0}, "lowest_empty_state_shares": {"O": 0.14, "Si": 0.0, "Hf": 0.86, "Eu": 0.0, "Pr": 0.0}, "threshold_shift_V": 0.111, "largest_force_left_eV_per_angstrom": 0.186, "dopants": {"Eu": {"effective_coordination_number": 4.8, "oxygen_bond_angstrom": 2.284, "share_of_its_oxygens_on_Si": 0.67, "share_of_its_oxygens_on_Hf": 0.46}, "Pr": {"effective_coordination_number": 5.78, "oxygen_bond_angstrom": 2.435, "share_of_its_oxygens_on_Si": 0.33, "share_of_its_oxygens_on_Hf": 0.75}}, "Si_O_Si_bridges": 39, "oxygens_on_one_Si": 18, "O_O_bonds": 0}, "structure_from_the_learned_potentials": {"cell_angstrom": [10.5, 10.5, 29.0], "elements": "O O O O O Si Si Si Si O Si Si O O O O O O O O Si Si O O Si Si O O O O Si O O Si Si O O Si O O Si Si Si Si O Si O O O O O O Si Si O O O Si O O O O O Si O O O O O Si O O Hf O Hf Hf Hf Hf O O O O O O O O O O O Hf O O O O O O O O O O O O O O Hf Hf Hf O O O O O Hf Hf Hf O O O O O Hf Hf Hf Hf Hf Hf O Hf O Hf Hf O O O O O Hf Hf O O Hf O O O O O O O O O Eu Pr Eu O Eu O Pr O Eu O O Eu Eu O", "tags": "01101001111001001110010101100011110000111111101110000111000000000011100122111121112121122122212112121221121221212121121212212222112211112122211211111111111111111111", "positions_angstrom": [[1.5, 6.109, 8.386], [8.139, 1.312, 11.703], [1.673, 9.93, 11.016], [9.453, 1.032, 5.059], [10.288, 4.298, 15.737], [4.208, 8.184, 6.064], [9.647, 2.476, 5.854], [10.385, 5.879, 15.423], [0.513, 8.791, 11.117], [5.078, 10.415, 11.152], [7.849, 4.941, 9.249], [3.072, 6.487, 8.252], [7.533, 4.379, 7.755], [0.947, 7.726, 12.213], [8.498, 3.562, 5.44], [2.8, 2.696, 7.378], [2.151, 1.582, 9.605], [9.298, 6.173, 12.467], [4.793, 5.19, 11.6], [9.347, 2.106, 7.417], [7.524, 4.675, 6.168], [0.405, 6.211, 12.542], [7.769, 8.031, 7.497], [6.113, 2.746, 12.123], [6.704, 9.218, 7.527], [0.011, 6.727, 8.725], [6.06, 7.455, 11.617], [3.265, 4.152, 5.293], [8.193, 6.123, 5.784], [9.105, 8.671, 5.257], [1.81, 1.074, 11.118], [7.342, 2.4, 15.928], [9.292, 0.533, 9.52], [7.121, 2.404, 10.927], [9.963, 10.041, 5.57], [0.976, 9.902, 5.051], [5.645, 8.907, 6.342], [2.952, 1.328, 8.242], [6.514, 1.536, 9.713], [2.773, 1.859, 12.098], [5.303, 6.352, 10.612], [5.189, 8.275, 15.517], [9.484, 0.661, 11.098], [3.231, 3.225, 15.283], [1.249, 5.121, 11.744], [2.338, 2.895, 5.821], [0.266, 1.54, 11.463], [3.952, 6.701, 9.668], [6.58, 5.857, 9.67], [3.351, 7.867, 7.417], [0.69, 3.065, 5.689], [9.98, 10.101, 7.192], [4.397, 5.188, 5.932], [5.484, 0.257, 9.64], [6.035, 9.334, 9.017], [3.604, 8.319, 15.088], [5.934, 4.643, 5.728], [2.359, 10.478, 5.666], [3.961, 5.355, 7.5], [3.424, 9.337, 5.244], [2.252, 0.192, 7.298], [2.692, 1.472, 5.071], [4.458, 0.77, 8.506], [8.807, 7.499, 6.39], [10.143, 7.243, 7.254], [4.354, 6.725, 5.317], [0.192, 7.986, 9.742], [9.319, 5.714, 9.23], [7.92, 3.676, 10.301], [9.003, 0.622, 7.974], [7.481, 0.161, 7.544], [5.464, 9.626, 16.436], [3.881, 4.947, 23.521], [5.031, 3.196, 23.945], [8.306, 8.419, 19.858], [6.352, 2.47, 14.11], [0.205, 6.469, 18.602], [0.01, 10.316, 18.223], [10.281, 3.206, 23.949], [6.26, 8.163, 14.286], [4.329, 5.486, 18.896], [3.899, 3.035, 19.757], [2.589, 3.204, 23.896], [1.466, 4.776, 18.438], [5.352, 4.948, 22.132], [9.272, 6.543, 20.104], [9.267, 3.212, 20.161], [5.35, 8.449, 22.129], [10.278, 10.205, 23.944], [5.444, 10.018, 18.716], [7.836, 10.203, 23.895], [7.878, 8.453, 21.938], [5.352, 1.451, 22.126], [9.437, 4.854, 18.213], [2.586, 10.201, 23.892], [9.182, 10.283, 19.843], [1.433, 3.084, 20.321], [2.63, 1.456, 21.937], [3.975, 10.236, 20.162], [2.628, 8.455, 21.932], [1.377, 1.495, 18.231], [5.028, 10.2, 23.942], [5.026, 6.698, 23.944], [6.968, 4.423, 14.312], [5.747, 6.75, 18.37], [1.216, 10.206, 22.419], [2.769, 1.357, 19.754], [7.879, 4.952, 21.94], [10.277, 6.702, 23.945], [0.888, 6.173, 14.159], [7.834, 6.706, 23.895], [6.718, 6.643, 20.228], [6.47, 3.2, 22.42], [8.013, 1.485, 19.784], [1.22, 3.206, 22.421], [6.706, 10.175, 20.329], [9.299, 1.713, 18.142], [7.881, 1.455, 21.938], [9.937, 8.321, 18.532], [7.838, 3.203, 23.896], [2.825, 4.737, 19.87], [3.879, 8.449, 23.518], [9.129, 8.453, 23.523], [8.034, 4.87, 19.826], [6.466, 6.7, 22.42], [9.132, 4.952, 23.524], [2.585, 6.705, 23.888], [3.884, 1.449, 23.52], [1.704, 6.796, 20.071], [0.151, 3.147, 18.684], [6.467, 10.201, 22.419], [0.101, 8.455, 22.133], [4.348, 8.202, 18.74], [6.724, 3.199, 20.159], [7.0, 8.488, 18.311], [3.532, 4.19, 16.574], [9.133, 1.455, 23.524], [2.65, 8.699, 19.757], [0.102, 1.458, 22.133], [2.63, 4.95, 21.935], [1.215, 6.704, 22.416], [6.898, 5.028, 18.005], [6.729, 1.06, 18.192], [0.1, 4.954, 22.131], [2.144, 2.075, 15.444], [4.051, 0.99, 17.996], [1.39, 10.241, 20.302], [9.719, 10.187, 16.458], [4.627, 2.367, 15.044], [8.84, 6.381, 15.278], [7.671, 0.27, 16.208], [5.296, 3.128, 17.925], [3.04, 4.021, 12.009], [1.896, 9.297, 17.946], [2.903, 6.182, 15.602], [3.068, 4.407, 14.155], [2.867, 0.096, 16.18], [0.82, 6.616, 16.584], [6.441, 9.531, 12.45], [5.21, 6.842, 16.348], [6.864, 0.5, 14.091], [7.383, 6.28, 13.368], [8.195, 4.373, 16.206], [9.633, 9.608, 11.618]]}, "structure_after_r2SCAN": {"cell_angstrom": [10.5, 10.5, 29.0], "elements": "O O O O O Si Si Si Si O Si Si O O O O O O O O Si Si O O Si Si O O O O Si O O Si Si O O Si O O Si Si Si Si O Si O O O O O O Si Si O O O Si O O O O O Si O O O O O Si O O Hf O Hf Hf Hf Hf O O O O O O O O O O O Hf O O O O O O O O O O O O O O Hf Hf Hf O O O O O Hf Hf Hf O O O O O Hf Hf Hf Hf Hf Hf O Hf O Hf Hf O O O O O Hf Hf O O Hf O O O O O O O O O Eu Pr Eu O Eu O Pr O Eu O O Eu Eu O", "tags": "01101001111001001110010101100011110000111111101110000111000000000011100122111121112121122122212112121221121221212121121212212222112211112122211211111111111111111111", "positions_angstrom": [[1.5, 6.109, 8.386], [8.153, 1.362, 11.748], [1.628, 9.843, 11.095], [9.453, 1.032, 5.059], [9.825, 4.07, 15.658], [4.208, 8.184, 6.064], [9.647, 2.476, 5.854], [9.996, 5.651, 15.404], [0.422, 8.738, 11.172], [4.974, 10.354, 11.128], [7.832, 4.92, 9.255], [3.072, 6.487, 8.252], [7.533, 4.379, 7.755], [0.704, 7.664, 12.316], [8.498, 3.562, 5.44], [2.8, 2.696, 7.378], [2.145, 1.504, 9.612], [9.101, 6.005, 12.441], [4.856, 5.194, 11.684], [9.347, 2.106, 7.417], [7.524, 4.675, 6.168], [0.202, 6.117, 12.583], [7.769, 8.031, 7.497], [5.996, 2.615, 12.115], [6.704, 9.218, 7.527], [-0.0, 6.707, 8.73], [6.016, 7.44, 11.531], [3.265, 4.152, 5.293], [8.193, 6.123, 5.784], [9.105, 8.671, 5.257], [1.802, 0.991, 11.128], [6.795, 2.226, 16.068], [9.266, 0.562, 9.526], [7.076, 2.366, 10.961], [9.963, 10.041, 5.57], [0.976, 9.902, 5.051], [5.645, 8.907, 6.342], [2.952, 1.328, 8.242], [6.521, 1.456, 9.751], [2.774, 1.783, 12.094], [5.279, 6.31, 10.588], [4.829, 7.943, 15.556], [9.457, 0.667, 11.107], [2.893, 2.792, 15.216], [1.153, 5.112, 11.784], [2.338, 2.895, 5.821], [0.273, 1.5, 11.46], [3.909, 6.629, 9.692], [6.541, 5.825, 9.639], [3.351, 7.867, 7.417], [0.69, 3.065, 5.689], [9.98, 10.101, 7.192], [4.397, 5.188, 5.932], [5.454, 0.216, 9.643], [6.021, 9.308, 9.008], [3.22, 7.948, 15.205], [5.934, 4.643, 5.728], [2.359, 10.478, 5.666], [3.961, 5.355, 7.5], [3.424, 9.337, 5.244], [2.252, 0.192, 7.298], [2.692, 1.472, 5.071], [4.458, 0.77, 8.506], [8.807, 7.499, 6.39], [10.143, 7.243, 7.254], [4.354, 6.725, 5.317], [0.162, 7.942, 9.778], [9.303, 5.686, 9.226], [7.829, 3.668, 10.325], [9.003, 0.622, 7.974], [7.481, 0.161, 7.544], [5.057, 9.288, 16.5], [3.384, 4.468, 23.542], [4.534, 2.717, 23.966], [7.828, 7.96, 19.9], [6.059, 2.268, 14.118], [-0.268, 6.005, 18.653], [-0.422, 9.825, 18.3], [9.783, 2.727, 23.97], [5.86, 7.94, 14.291], [3.784, 5.087, 18.874], [3.397, 2.593, 19.788], [2.091, 2.725, 23.917], [0.987, 4.288, 18.448], [4.854, 4.469, 22.153], [8.779, 6.08, 20.142], [8.778, 2.73, 20.188], [4.853, 7.97, 22.15], [9.78, 9.726, 23.965], [4.978, 9.587, 18.743], [7.338, 9.724, 23.916], [7.38, 7.974, 21.959], [4.854, 0.972, 22.148], [8.976, 4.393, 18.278], [2.089, 9.722, 23.913], [8.696, 9.82, 19.877], [0.936, 2.623, 20.35], [2.133, 0.977, 21.958], [3.494, 9.784, 20.187], [2.131, 7.976, 21.953], [0.9, 1.031, 18.286], [4.531, 9.721, 23.963], [4.528, 6.219, 23.965], [6.586, 4.212, 14.29], [5.268, 6.324, 18.44], [0.719, 9.727, 22.44], [2.3, 0.907, 19.783], [7.382, 4.473, 21.961], [9.779, 6.223, 23.966], [0.582, 5.999, 14.223], [7.337, 6.227, 23.916], [6.218, 6.183, 20.289], [5.972, 2.721, 22.441], [7.539, 1.016, 19.836], [0.722, 2.727, 22.442], [6.222, 9.715, 20.366], [8.81, 1.23, 18.167], [7.383, 0.976, 21.96], [9.454, 7.851, 18.589], [7.341, 2.724, 23.918], [2.334, 4.277, 19.884], [3.381, 7.97, 23.539], [8.632, 7.974, 23.544], [7.56, 4.409, 19.878], [5.968, 6.22, 22.441], [8.635, 4.473, 23.545], [2.087, 6.226, 23.909], [3.387, 0.97, 23.541], [1.224, 6.324, 20.101], [-0.335, 2.671, 18.72], [5.97, 9.722, 22.44], [-0.397, 7.976, 22.154], [3.881, 7.773, 18.77], [6.245, 2.738, 20.206], [6.522, 8.031, 18.384], [3.238, 3.672, 16.57], [8.635, 0.976, 23.545], [2.198, 8.242, 19.799], [-0.395, 0.979, 22.154], [2.132, 4.471, 21.956], [0.717, 6.225, 22.438], [6.411, 4.618, 18.122], [6.253, 0.648, 18.271], [-0.397, 4.475, 22.152], [1.814, 1.636, 15.419], [3.583, 0.549, 18.044], [0.915, 9.764, 20.334], [9.414, 9.765, 16.502], [4.274, 1.998, 14.813], [8.482, 6.232, 15.246], [7.373, 0.048, 16.292], [4.883, 2.683, 18.004], [2.982, 3.981, 11.992], [1.45, 8.836, 18.011], [2.53, 5.765, 15.772], [2.692, 4.079, 14.195], [2.427, -0.37, 16.238], [0.383, 6.25, 16.685], [6.322, 9.423, 12.466], [4.927, 6.502, 16.39], [6.732, 0.368, 14.132], [7.073, 6.066, 13.264], [7.706, 4.236, 16.234], [9.558, 9.605, 11.601]]}, "notes_on_the_results": {"known_limit": "Where our DFT code holds a lanthanide's 4f shell in the core, it uses pslibrary's PAW files with an added f projector. That projector was set by agreement with VASP, so a repeat in VASP isn't wholly independent. "}, "run_times": ["melt and quench of 2 cells with the learned potential PET-MAD, 64 runs (164 atoms): 2,054 to 5,279 s each on 4 vCPUs (AMD EPYC, Intel Xeon).", "r²SCAN relaxation in VASP, 128 runs (164 atoms): 1,186 to 5,922 s each on 16 vCPUs (AMD EPYC, Intel Xeon).", "HSE06 single point in VASP, 4 runs (164 atoms): 1,214 to 2,394 s each on 16 vCPUs (AMD EPYC)."]}